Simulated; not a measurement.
{"formula": "BaAgAu2Zn", "space_group": "I-4m2", "property": "Bader charges", "method": {"name": "r²SCAN, with Bader's analysis of the density", "program": "our DFT code", "known_error": "In our tests on over 100 crystals, our DFT code's and VASP's mean charges of an element differed by 0.01 e in the median, and by about 0.3 e at most, in perchlorates, where our DFT code's match a calculation with all the electrons."}, "notes": ["A Bader charge is not an oxidation state: in a salt it's usually smaller, and in an alloy it also counts how the atoms share the space.", "Our own script averages the atoms' charges, and gives any maximum of the density on a bond between two like atoms of a non-metal or metalloid to those atoms.", "Electrons between the atoms, as in an electride, count as an atom's unless the density has a maximum there.", "The values leave out spin–orbit coupling."], "values": {"mean_charges_e": {"Ba": 1.35, "Ag": -0.07, "Au": -0.79, "Zn": 0.31}, "mean_basin_volumes_Å3": {"Ba": 26.2, "Ag": 21.2, "Au": 27.0, "Zn": 17.2}}, "structure": {"cell": {"a": 4.475, "c": 11.85}, "sites": [["Ba", "2a", 0, 0, 0], ["Ag", "2c", 0, 0.5, 0.25], ["Au", "4e", 0, 0, 0.3825], ["Zn", "2d", 0, 0.5, 0.75]], "relaxed_in": "r²SCAN", "starting_structure": "a calculated one from the Alexandria database"}, "ground_state": {"method": "r²SCAN", "program": "our DFT code", "energy_above_hull_meV_per_atom": 69, "magnetic_order": "none"}, "run_times": {"this_property": ["Our DFT code, r²SCAN single point with Bader charges (5 atoms, 864 k-points): 26 s on 4 vCPUs (AMD EPYC)."]}}